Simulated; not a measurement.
{"formula": "NaTlYCl5", "space_group": "C2/c", "property": "orbital make-up of the electronic states", "method": {"name": "r²SCAN+rVV10, with Löwdin's projections of the states", "program": "our DFT code", "known_error": "In our tests on 61 crystals, our DFT code and VASP agreed within 0.05 eV on a centre and 1 point on a share nine times in ten, but another choice of orbitals often changes a share by 10 to 60% of itself, and typically moves a centre by 0.1 eV, or by 0.3 for an early metal's d and 0.7 for a metal's p."}, "notes": ["Our DFT code projects the states on free atoms' orbitals, made orthogonal by Löwdin's method, and our own script averages over energy, so counts and shares are approximate.", "A shell's centre is the mean energy of the middle 80% of its filled states, over all its element's atoms, and its marks are the means around their 10% and 90% points. Its count includes its share of the bonds, so a formally empty shell has one too.", "Energies are from the valence-band top, and states are counted down to −17 eV. A shell may have gaps between its marks, so its centre is a mean and needn't be a level. Weight in a distant band can pull a mark far out, and the centre too.", "The shares of the highest filled and the lowest empty state are means over any states that are degenerate with them. Those within 0.3 eV can differ, since a flatter band nearby can outweigh that state.", "The rest of the states lies in shells that aren't named, such as most elements' outer s, or in no orbital, as between the atoms. Most metals' empty p shells aren't projected on, so their neighbours' counts and shares take in part of that weight.", "The d shell of Y is wide enough to take in part of the neighbours' states, so its weight in the filled states can be too high.", "These states are calculated without spin–orbit coupling, which would split Tl 6p.", "The remaining notes are on the crystal's structure and ground state.", "The gap of a halide in r²SCAN+rVV10 is typically 25 to 35% too narrow, by our tests.", "With spin–orbit coupling a gap in r²SCAN+rVV10 is usually too narrow, so it needn't be nearer the real one than the gap without."], "structure": {"cell": {"a": 8.286, "b": 12.343, "c": 9.597, "beta": 105.17}, "sites": [["Na", "4e", 0, 0.33, 0.25], ["Tl", "4e", 0, 0.6397, 0.25], ["Y", "4a", 0, 0, 0], ["Cl", "4e", 0, 0.9061, 0.25], ["Cl", "8f", 0.1236, 0.1853, 0.1085], ["Cl", "8f", 0.1908, 0.4355, 0.4756]], "relaxed_in": "r²SCAN+rVV10", "starting_structure": "a calculated one from the Alexandria database"}, "values": {"filled_shells": {"Tl 6s": {"electrons_per_atom": 2.0, "centre_eV": -2.75, "lower_mark_eV": -3.9, "upper_mark_eV": -0.2}, "Tl 6p": {"electrons_per_atom": 0.7, "centre_eV": null, "lower_mark_eV": null, "upper_mark_eV": -1.1}, "Y 4d": {"electrons_per_atom": 1.6, "centre_eV": null, "lower_mark_eV": null, "upper_mark_eV": -1.2}, "Cl 3p": {"electrons_per_atom": 5.5, "centre_eV": -1.55, "lower_mark_eV": -2.7, "upper_mark_eV": -0.6}}, "shares_within_0.3_eV_of_the_valence_band_top_percent": {"Cl 3p": 71, "Tl 6s": 27, "Y 4d": 1, "the rest": 1}, "shares_within_0.3_eV_of_the_conduction_band_bottom_percent": {"Y 4d": 53, "Tl 6p": 33, "Cl 3p": 5, "the rest": 8}, "shares_of_the_highest_filled_state_percent": {"Cl 3p": 69, "Tl 6s": 30, "the rest": 1}, "shares_of_the_lowest_empty_state_percent": {"Y 4d": 48, "Tl 6p": 37, "Cl 3p": 6, "the rest": 9}}, "ground_state": {"method": "r²SCAN+rVV10", "program": "our DFT code", "energy_above_hull_meV_per_atom": 68, "magnetic_order": "none"}, "notes_on_the_results": {"notes": ["Part of Tl 6p lies far down, among the s bands, which pull its lower mark down to −13.7 eV, and can pull its centre too, which comes out at −4.07 eV, so neither is given as a value.", "Part of Y 4d lies far down, among the s bands, which pull its lower mark down to −13.7 eV, and can pull its centre too, which comes out at −3.71 eV, so neither is given as a value."]}, "run_times": {"this_property": ["Our DFT code, r²SCAN+rVV10 single point with density of states (16 atoms, 48 k-points, 486-point k-mesh for the density of states): 80 s on 16 vCPUs (Intel Xeon)."]}}